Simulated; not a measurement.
{"conductor": "Ta (bcc)", "space_group": "Im-3m (229)", "shape": "a free-standing wire along [111]", "atoms_in_the_bare_cut's_repeat": "Ta12", "nominal_diameter_nm_at_r²SCAN's_lattice": 0.98, "series": ["The wires of Ta (bcc) along [111]"], "about": "The ballistic conductance counts the channels that are open along the current, with the atoms at rest. It's the most that this perfect periodic structure could pass, with ideal contacts, and isn't a resistivity: a real line conducts far less once it's longer than a mean free path, and roughness can scatter its surface's states most.", "method": "Plane-wave PAW DFT in VASP, in r²SCAN, PBEsol, RPBE and PBEsol+SOC, at 450 eV, with the datasets Ta_pv, about 11 Å of vacuum and no dipole correction. The structure is r²SCAN's, and in PBEsol and RPBE it's scaled evenly to that method's own bulk volume, without being relaxed again. PBEsol+SOC adds spin–orbit coupling to PBEsol's converged potential, without further self-consistency. The self-consistent run, which gives the work function, has a Gaussian smearing of 0.06 eV, and k-points that span 60 Å or more. In its fixed potential we took the bands and their slopes at 88 k-points in r²SCAN, on a mesh that is 4 times as fine near the Fermi level. Our own script then continued each level linearly across its cell of that mesh, found the chemical potential at 300 K, and averaged the number of open channels over the electrons' energies. The bulk's values are calculated likewise, along the same direction. The nominal diameter and cross-section are those of a cylinder that holds the conductor's atoms at the bulk's mean volume for an atom. The excess energy is at 0 K, over as much of the bulk crystal as its atoms make. 1 fΩ m² is 10⁻¹⁵ Ω m², and one quantum is 77.5 µS.", "structure_found_by": "Of the round cuts of about this diameter through the crystal, we took the one that breaks the fewest bonds for its girth, by a count of bonds and not by DFT. It keeps r²SCAN's bulk lattice along its axis, in the shortest repeat. PBEsol relaxed all its atoms, both as cut and from a shaken start with no symmetry. The shaken one ended no lower, to within 5 meV, so r²SCAN then relaxed the other. Longer repeats and other packings weren't searched, so it needn't be the lowest form, and a real wire might reconstruct or break up. r²SCAN's relaxation has 0.1 eV of smearing, and k-points that span 40 Å or more. With those it also tried a start with parallel moments and one with mixed signs. The cell is 0.097 eV lower with moments, so it was relaxed again with them, and the other methods start from those. Each method's final run also started from larger moments, whose state is taken, with no further relaxation, if it's over 3 meV lower. r²SCAN was also searched again with its final run's settings, from parallel and mixed moments, and the lowest settled state is taken if it's over 3 meV lower, in that method alone and with no further relaxation. Another magnetic order may be lower still.", "tests": "Our sums gave free electrons' exact conductance within 1% in one, two and three dimensions, but they can miscount at a node or a small gap, usually upwards, unless the mesh there is very fine. Several metals' bulk conductances are within about 1% of those that a second code, our DFT code, gave by another method, and CoSi's and CuAl2's within 3%. A finer mesh moved most tested bulks' by at most about 1%. In six wires, of Cu, Ru, Mo, NiAl, CoSi and NbAs, a cutoff of 600 eV, 5 Å more vacuum or denser k-points in the self-consistent run moved r²SCAN's conductance by at most 1.3%, its excess energy by 0.2% and its work function by 0.09 eV (2%). Two other settings matter more. ", "lab_check": "The conductance hasn't been checked against measurements. The work functions missed our check, on 24 clean faces of ten elements, in films of 1.5 nm or more, against Derry, Kern and Worth's recommended values (as arXiv:1902.07811 quotes them). On average r²SCAN's were 0.28 eV (5.9%) off, PBEsol's 0.20 eV (4.2%) and RPBE's 0.41 eV (8.7%), mostly too low, where our mark was 5%. Their changes between faces were 38 to 43% off, against a mark of 35%, though about 89% had the right sign.", "doubts": ["Some of these results are doubtful; see the notes after them."], "results": {"r²SCAN": {"ballistic_conductance_along": {"[111]": {"in_quanta_of_2e2_over_h": 9.27, "per_area_of_the_cross_section_per_fOhm_m2": 0.947, "the_bulk's_per_fOhm_m2": 1.71, "over_the_bulk's": 0.555, "quanta_with_the_chemical_potential_shifted_by_eV": {"-0.2": 10.2, "-0.1": 10.0, "+0.1": 8.6, "+0.2": 9.39}, "percent_in_the_up_spin": 38, "conductivity_over_the_bulk's_if_all_states_had_one_lifetime": 0.425}}, "density_of_states_at_the_chemical_potential_per_eV_and_atom_of_the_conductor": 0.835, "the_bulk's_density_of_states": 1.22, "work_function_eV": 4.23, "excess_energy_eV_per_atom": 1.257, "excess_energy_per_nominal_surface_J_m2": 2.73, "moments_in_the_atoms'_spheres_muB": {"least": -0.03, "most": 0.27, "sum": 1.5}}, "PBEsol": {"lengths_scaled_by": 0.992, "ballistic_conductance_along": {"[111]": {"in_quanta_of_2e2_over_h": 13.1, "per_area_of_the_cross_section_per_fOhm_m2": 1.36, "the_bulk's_per_fOhm_m2": 1.8, "over_the_bulk's": 0.753, "quanta_with_the_chemical_potential_shifted_by_eV": {"-0.2": 8.5, "-0.1": 10.4, "+0.1": 10.2, "+0.2": 9.12}, "conductivity_over_the_bulk's_if_all_states_had_one_lifetime": 0.463}}, "density_of_states_at_the_chemical_potential_per_eV_and_atom_of_the_conductor": 1.51, "the_bulk's_density_of_states": 1.26, "work_function_eV": 4.27, "excess_energy_eV_per_atom": 1.274, "excess_energy_per_nominal_surface_J_m2": 2.81, "moments_in_the_atoms'_spheres_muB": "none"}, "RPBE": {"lengths_scaled_by": 1.0092, "ballistic_conductance_along": {"[111]": {"in_quanta_of_2e2_over_h": 10.2, "per_area_of_the_cross_section_per_fOhm_m2": 1.03, "the_bulk's_per_fOhm_m2": 1.69, "over_the_bulk's": 0.608, "quanta_with_the_chemical_potential_shifted_by_eV": {"-0.2": 9.24, "-0.1": 11.3, "+0.1": 10.1, "+0.2": 9.58}, "percent_in_the_up_spin": 48, "conductivity_over_the_bulk's_if_all_states_had_one_lifetime": 0.424}}, "density_of_states_at_the_chemical_potential_per_eV_and_atom_of_the_conductor": 1.28, "the_bulk's_density_of_states": 1.33, "work_function_eV": 4.08, "excess_energy_eV_per_atom": 1.121, "excess_energy_per_nominal_surface_J_m2": 2.39, "moments_in_the_atoms'_spheres_muB": {"least": 0.0, "most": 0.16, "sum": 0.99}}, "PBEsol+SOC": {"lengths_scaled_by": 0.992, "ballistic_conductance_along": {"[111]": {"in_quanta_of_2e2_over_h": 11.3, "per_area_of_the_cross_section_per_fOhm_m2": 1.17, "the_bulk's_per_fOhm_m2": 1.81, "over_the_bulk's": 0.647, "quanta_with_the_chemical_potential_shifted_by_eV": {"-0.2": 7.7, "-0.1": 9.73, "+0.1": 10.1, "+0.2": 8.5}, "conductivity_over_the_bulk's_if_all_states_had_one_lifetime": 0.398}}, "density_of_states_at_the_chemical_potential_per_eV_and_atom_of_the_conductor": 1.49, "the_bulk's_density_of_states": 1.3}}, "agreement_on_the_conductance_per_area": {"[111]": {"range_across_methods_as_percent_of_their_mean": 36, "it_is": "below the bulk's in every method"}}, "inside_the_wire": {"about": "In r²SCAN. The shares of the conductance along [111] weigh each state by its projections on the atoms' spheres, which favour d orbitals.", "a_bond_joins_atoms_of_the_ideal_cut_within_A": 3.44, "percent_of_the_bulk's_bonds_lost": 29, "mean_change_in_a_bond's_length_percent": -2.8, "widest_distance_across_between_nuclei_A": 7.7, "percent_of_atoms_that_lost_a_bond": 75, "percent_of_the_conductance_on_those": 85}, "structure_in_r²SCAN": {"repeat_A": [[2.8655, 0.0, 0.0]], "currents'_directions": {"[111]": [1.0, 0.0, 0.0]}, "atoms_A": [["Ta", 0.0, 4.825, 6.852], ["Ta", 0.955, 3.522, 9.11], ["Ta", 1.91, 6.128, 9.11], ["Ta", 1.911, 2.16, 6.819], ["Ta", 0.955, 7.49, 6.818], ["Ta", 0.974, 3.558, 4.671], ["Ta", 1.892, 6.092, 4.671], ["Ta", 0.0, 4.825, 11.434], ["Ta", -0.018, 0.999, 9.103], ["Ta", 0.018, 8.651, 9.103], ["Ta", 1.929, 2.267, 11.297], ["Ta", 0.936, 7.383, 11.297]], "their_moments_muB": [-0.01, -0.01, -0.01, -0.02, -0.02, 0.28, 0.28, -0.02, 0.28, 0.28, 0.28, 0.28]}, "notes_on_the_results": {"doubts": ["It has moments in r²SCAN, unlike the bulk in these runs. r²SCAN tends to overestimate a metal's moments, so they may be too large or spurious.", "The methods differ by over half on the largest moment, which is part of their spread."]}, "run_times": ["r²SCAN relaxation of a bulk crystal, in VASP, 2 runs (1 atoms): 11 to 31 s each on 16 vCPUs (AMD EPYC, Intel Xeon).", "r²SCAN bands of a bulk crystal, in VASP (1 atoms): 319 s on 16 vCPUs (Intel Xeon).", "PBEsol relaxation of a bulk crystal, in VASP, 2 runs (1 atoms): 5 to 12 s each on 16 vCPUs (AMD EPYC, Intel Xeon).", "PBEsol bands of a bulk crystal, in VASP (1 atoms): 77 s on 16 vCPUs (AMD EPYC).", "RPBE relaxation of a bulk crystal, in VASP, 2 runs (1 atoms): 8 to 14 s each on 16 vCPUs (AMD EPYC).", "RPBE bands of a bulk crystal, in VASP (1 atoms): 88 s on 16 vCPUs (AMD EPYC).", "PBEsol bands with spin–orbit coupling of a bulk crystal, in VASP (1 atoms): 309 s on 16 vCPUs (Intel Xeon).", "PBEsol relaxation of a wire, in VASP, 2 runs (12 atoms): 161 to 318 s each on 16 vCPUs (AMD EPYC).", "r²SCAN relaxation of a wire, in VASP, 2 runs (12 atoms): 345 to 418 s each on 16 vCPUs (AMD EPYC, Intel Xeon).", "r²SCAN single point of a wire, in VASP, 5 runs (12 atoms): 288 to 2,577 s each on 16 vCPUs (AMD EPYC, Intel Xeon).", "r²SCAN bands of a wire, in VASP (12 atoms): 2,643 s on 16 vCPUs (AMD EPYC).", "r²SCAN single point of a bulk crystal, in VASP (1 atoms): 55 s on 16 vCPUs (AMD EPYC).", "PBEsol bands of a wire, in VASP (12 atoms): 1,452 s on 16 vCPUs (AMD EPYC).", "PBEsol single point of a wire, in VASP (12 atoms): 190 s on 16 vCPUs (AMD EPYC).", "PBEsol single point of a bulk crystal, in VASP (1 atoms): 21 s on 16 vCPUs (AMD EPYC).", "RPBE bands of a wire, in VASP (12 atoms): 1,684 s on 16 vCPUs (Intel Xeon).", "RPBE single point of a wire, in VASP (12 atoms): 186 s on 16 vCPUs (AMD EPYC).", "RPBE single point of a bulk crystal, in VASP (1 atoms): 16 s on 16 vCPUs (AMD EPYC).", "PBEsol bands with spin–orbit coupling of a wire, in VASP (12 atoms): 2,481 s on 16 vCPUs (Intel Xeon)."]}